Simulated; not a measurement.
{"formula": "ZnIn2Te4", "space_group": "I-4", "property": "phonon spectrum", "method": {"name": "harmonic phonons by finite displacements in r²SCAN+rVV10", "program": "The DFT code for the forces and phonopy 4.13 for the interpolation, with our own scripts for the force constants and sums", "known_error": "In our tests of r²SCAN on insulators without moments, the highest optical frequency at Γ, without any longitudinal shift, was typically 1.3% from the measured one (91 crystals) and the entropy at 298 K 1.2% (62), with nine in ten within about 6 and 4%, but one soft polar mode was 30% too low."}, "notes": ["The force constants are from frozen waves at 4 distinct wavevectors, on a superlattice that is at least 12 Å across.", "The LO–TO splitting is from Born charges and ε∞ found by perturbation theory with r²SCAN.", "The optical frequencies at Γ are without the shift of the longitudinal modes.", "The sums over the modes are given whether or not the crystal survives to each temperature, and leave out anharmonicity and thermal expansion.", "An instability between the calculated wavevectors could be missed, as could a weak one to a uniform strain.", "The Debye temperature is that of a Debye spectrum with the same mean frequency, and can lie far from the usual one, which rests on the sound waves.", "The dispersion's lines are in the reciprocal axes of the conventional cell, and run from Γ up to the wave that doubles the primitive cell. A point with * is interpolated, which is least sure for the lowest branches, and can make a real mode imaginary. At ζ = 0 the longitudinal modes have their shift for that direction.", "Wavevectors q are in the reciprocal axes of the conventional cell.", "The values leave out spin–orbit coupling.", "The remaining notes are on the crystal's structure and ground state.", "The gap in r²SCAN+rVV10 is typically 20 to 30% too narrow, by our tests.", "With spin–orbit coupling a gap in r²SCAN+rVV10 is usually too narrow, so it needn't be nearer the real one than the gap without."], "values": {"has_imaginary_modes": false, "highest_frequency_cm-1": 194, "optical_frequencies_at_gamma_cm-1": [51, 51, 63, 67, 67, 80, 101, 127, 136, 156, 159, 159, 163, 163, 171, 171, 174, 182], "highest_longitudinal_frequency_at_gamma_cm-1": 194, "frequencies_at_zone_boundary_cm-1": {"q = (1/2, 1/2, 0)": [27, 35, 37, 40, 45, 49, 60, 70, 85, 114, 129, 131, 158, 159, 160, 164, 168, 171, 172, 178, 185], "q = (1/2, 0, 1/2)": [35, 44, 50, 53, 57, 58, 65, 70, 74, 104, 114, 127, 153, 161, 162, 165, 170, 173, 176, 177, 182], "q = (0, 0, 1)": [39, 39, 42, 42, 49, 60, 60, 61, 64, 100, 126, 137, 157, 157, 163, 163, 166, 169, 179, 179, 194]}, "dispersion_cm-1": {"(ζ, 0, 0)": {"ζ = 0": [0, 0, 0, 51, 52, 63, 67, 67, 80, 101, 127, 136, 156, 159, 160, 163, 169, 171, 174, 182, 186], "ζ = 1/4*": [24, 28, 35, 52, 57, 60, 62, 67, 78, 101, 123, 132, 154, 160, 162, 164, 171, 173, 174, 178, 184], "ζ = 1/2*": [38, 43, 43, 52, 62, 63, 64, 67, 73, 104, 115, 126, 153, 162, 163, 166, 170, 173, 175, 176, 182], "ζ = 3/4*": [40, 43, 45, 51, 52, 58, 63, 66, 68, 103, 122, 128, 156, 161, 162, 167, 168, 169, 177, 180, 186], "ζ = 1": [39, 39, 42, 42, 49, 60, 60, 61, 64, 100, 126, 137, 157, 157, 163, 163, 166, 169, 179, 179, 194]}, "(ζ, ζ, 0)": {"ζ = 0": [0, 0, 0, 51, 52, 63, 67, 67, 80, 101, 127, 136, 156, 159, 160, 163, 169, 171, 174, 182, 186], "ζ = 1/8*": [14, 20, 29, 51, 56, 59, 64, 67, 79, 101, 125, 134, 155, 159, 161, 164, 171, 172, 173, 180, 185], "ζ = 1/4*": [25, 38, 44, 48, 53, 57, 61, 65, 79, 104, 124, 131, 154, 160, 162, 165, 171, 172, 174, 177, 183], "ζ = 3/8*": [29, 39, 42, 45, 48, 53, 55, 70, 82, 110, 127, 130, 156, 160, 161, 165, 168, 171, 174, 177, 183], "ζ = 1/2": [27, 35, 37, 40, 45, 49, 60, 70, 85, 114, 129, 131, 158, 159, 160, 164, 168, 171, 172, 178, 185]}, "(0, 0, ζ)": {"ζ = 0": [0, 0, 0, 51, 51, 63, 67, 67, 82, 101, 127, 136, 159, 159, 163, 163, 163, 171, 171, 175, 194], "ζ = 1/4*": [13, 13, 20, 51, 51, 61, 66, 66, 80, 102, 128, 134, 158, 158, 163, 163, 163, 172, 172, 175, 194], "ζ = 1/2*": [24, 24, 38, 49, 49, 56, 63, 63, 75, 103, 129, 133, 158, 158, 163, 163, 165, 173, 175, 175, 194], "ζ = 3/4*": [34, 34, 45, 45, 50, 54, 61, 61, 69, 102, 127, 136, 157, 157, 163, 163, 165, 170, 178, 178, 194], "ζ = 1": [39, 39, 42, 42, 49, 60, 60, 61, 64, 100, 126, 137, 157, 157, 163, 163, 166, 169, 179, 179, 194]}}, "density_of_states": {"bin_width_cm-1": 10, "percent_of_modes": [0, 0, 2, 7, 9, 12, 9, 3, 1, 0, 4, 2, 7, 1, 0, 6, 18, 14, 5, 0]}, "mean_frequency_cm-1": 112, "mean_frequency_by_element_cm-1": {"Zn": 134, "In": 117, "Te": 104}, "debye_temperature_of_the_mean_frequency_K": 215, "widest_gap_cm-1": 16, "branch_groups": [{"branches": 9, "range_cm-1": [0, 91], "kinetic_energy_percent": {"Te": 61, "In": 29, "Zn": 10}}, {"branches": 3, "range_cm-1": [100, 137], "kinetic_energy_percent": {"Te": 93}}, {"branches": 9, "range_cm-1": [153, 194], "kinetic_energy_percent": {"Te": 42, "In": 36, "Zn": 22}}], "zero_point_energy_meV_per_atom": 20.8, "vibrational_free_energy_meV_per_atom": {"50 K": 19, "100 K": 12, "200 K": -18, "298 K": -58, "600 K": -228, "1000 K": -512}, "vibrational_entropy_J_per_K_mol_atoms": {"50 K": 8.7, "100 K": 19.9, "200 K": 35.0, "298 K": 44.6, "600 K": 61.7, "1000 K": 74.4}, "isochoric_heat_capacity_J_per_K_mol_atoms": {"50 K": 12.2, "100 K": 19.6, "200 K": 23.4, "298 K": 24.2, "600 K": 24.8, "1000 K": 24.9}, "isochoric_specific_heat_at_298_K_J_per_g_K": 0.21, "mean_on_site_force_constant_N_per_m": {"Zn": 80, "In": 116, "Te": 102}, "rms_displacement_along_one_axis_at_298_K_Å": {"Zn": 0.132, "In": 0.125, "Te": 0.119}, "rms_displacement_along_one_axis_at_0_K_Å": {"Zn": 0.051, "In": 0.043, "Te": 0.042}, "rms_displacement_by_axis_at_298_K_Å": {"Zn": {"c": 0.134, "perpendicular to c": 0.132}, "In": {"c": 0.123, "perpendicular to c": 0.126}, "Te": {"c": 0.12, "perpendicular to c": 0.119}}}, "measured": ["Measured: highest zone-centre phonon 171 cm⁻¹ (far-infrared reflectivity)."], "structure": {"cell": {"a": 6.157, "c": 12.335}, "sites": [["Zn", "2a", 0, 0, 0], ["In", "2b", 0, 0, 0.5], ["In", "2c", 0, 0.5, 0.25], ["Te", "8g", 0.2134, 0.2648, 0.8676]], "relaxed_in": "r²SCAN+rVV10", "starting_structure": "a calculated one from the Materials Project"}, "ground_state": {"method": "r²SCAN+rVV10", "program": "dft", "energy_above_hull_meV_per_atom": 0, "magnetic_order": "none"}, "notes_on_the_results": {"notes": ["The zone's boundary is listed only where a wave doubles the cell. The softest mode there has 58% of its kinetic energy on Te and 35% on In."]}, "run_times": {"this_property": ["r²SCAN+rVV10 single point, 13 runs (7 atoms, 128 k-points): 15 to 56 s each on 4 vCPUs (AMD EPYC), summing to 6.7 min.", "r²SCAN+rVV10 single point, 38 runs (14 atoms, 64 k-points): 14 to 40 s each on 16 vCPUs, summing to 13 min.", "r²SCAN DFPT permittivity and Born charges with their ground state (7 atoms, 5×5×5 k-mesh, 9×9×9 k-mesh for the density and further k-points of its own for the field's response): 2.9 min on 4 vCPUs (Intel Xeon 6975P-C).", "phonopy, phonon spectrum and thermal properties from given force constants (7 atoms): 3 s on 4 vCPUs (AMD EPYC).", "phonopy, phonon density of states from given force constants (7 atoms): 3 s on 4 vCPUs (AMD EPYC).", "phonopy, phonon dispersion from given force constants (7 atoms): 2 s on 4 vCPUs (AMD EPYC).", "Together these used 4.1 vCPU-hours."]}}